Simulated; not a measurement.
{"formula": "SrIr2P2", "space_group": "P3_221", "property": "effective masses", "method": {"name": "r²SCAN without spin–orbit coupling or phonons, as the bare bands' conductivity masses, averaged over each edge's carriers at 300 K", "program": "The DFT code and BoltzTraP2 26.3.1", "known_error": "In our tests against HSE06 with spin–orbit coupling, r²SCAN's mean masses were 8% off for the electrons of 12 semiconductors and 13% off for the holes of nine, which were mostly too light."}, "notes": ["A carrier's mass is the harmonic mean over directions.", "The distance to the next band is the least at one k-point, among the states within 0.1 eV of the edge.", "Spin–orbit coupling on its heavy atoms can change the masses markedly.", "Coordinates of k are in the reciprocal axes of the conventional cell.", "The remaining notes are on the crystal's structure and ground state.", "The ground state's two gaps alone don't show whether spin–orbit coupling has inverted the bands.", "With spin–orbit coupling a gap in r²SCAN is usually too narrow, unless the bands are inverted, so it needn't be nearer the real one than the gap without."], "caution": "The crystal's structure or ground state is in some doubt; see the notes after the results.", "structure": {"cell": {"a": 6.729, "c": 7.11}, "sites": [["Sr", "3a", 0.3997, 0, "2/3"], ["Ir", "3a", 0.8707, 0, "2/3"], ["Ir", "3b", 0.4902, 0, "1/6"], ["P", "6c", 0.1232, 0.7839, 0.0422]], "relaxed_in": "r²SCAN", "starting_structure": "a calculated one from the Materials Project"}, "values": {"electron_mass_mₑ": 0.77, "electron_masses_by_direction_mₑ": {"in the ab plane": 1.0, "along c": 0.51}, "electron_density_of_states_mass_mₑ": 3.8, "effective_density_of_conduction_states_at_300_K_per_cm3": 1.8e+20, "conduction_bottom_at": "near k = (0.25, 0, 0.1)", "distance_to_the_next_conduction_band_eV": 0.22, "hole_mass_mₑ": 0.6, "hole_masses_by_direction_mₑ": {"in the ab plane": 0.87, "along c": 0.37}, "hole_density_of_states_mass_mₑ": 2.0, "effective_density_of_valence_states_at_300_K_per_cm3": 7.2e+19, "valence_top_at": "near k = (0.25, 0, 0.1)", "distance_to_the_next_valence_band_eV": 0.26}, "ground_state": {"method": "r²SCAN", "program": "dft", "energy_above_hull_meV_per_atom": 0, "magnetic_order": "none"}, "notes_on_the_results": {"notes": ["The remaining notes are on the crystal's structure and ground state.", "In r²SCAN, a gap as narrow as this crystal's is often half the real one, or less."]}, "run_times": {"this_property": ["r²SCAN single point with band energies, 2 runs (15 atoms, 5×5×5 k-mesh): 18 s (bands at 2 k-points) and 32 s (bands at 27 k-points) on 4 vCPUs (AMD EPYC).", "r²SCAN single point with band energies, 5 runs (15 atoms, 5×5×5 k-mesh): from 15 s (bands at 162 k-points) to 35 s (bands at 320 k-points) on 16 vCPUs (AMD EPYC), summing to 2.2 min.", "BoltzTraP2, band interpolation and Boltzmann transport (15 atoms, 7 bands, 680 irreducible k-points): 13 s on 4 vCPUs (AMD EPYC).", "Together these used 39 vCPU-minutes."]}}